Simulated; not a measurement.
{"formula": "SiC", "space_group": "F-43m", "property": "a dopant's or impurity's charge states, levels and formation energy", "of": {"defect": "Pb on Si's site"}, "series": ["Guests on Si's site in SiC (F-43m)", "Pb on Si's site in different crystals"], "results": {"r²SCAN": {"method": {"name": "r²SCAN supercell at one k-point, searched from several starting structures in PBEsol, corrected for its size, and set against HSE06's band edges, with the energies of the states that are stable or nearly so from a larger supercell of 144 atoms", "program": "VASP 6.6.1 for the supercells and the alignment of the band edges, and our DFT code for the host's permittivities, gap in HSE06 and competing phases, with our own scripts for the search, the relaxations and the size correction", "known_error": "As it's run here, against 16 measured levels of s and p elements on a site (12 in Si or Ge), this method was 0.09 eV off on average, or 7% of the gap (34% at worst), where guessing mid-gap is 31% off. That passed our mark. It gave no value for 2 more. The tests of the method as it's run here weren't blind: the calculation, and our rules for which values count, were refined after results on those cases had been seen, though nothing was fitted to them. Formation energies were checked only for 8 interstitial 3d metals in Si, and were 0.43 eV (16%) from measured ones on average, and mostly too low.", "formation_energies": "They are VASP's, all lowered by 0.01 eV, which is our DFT code's difference from it on single points at a charge of 0, each with its own elements. That is because VASP's PAW files here are lighter."}, "values": {"host_band_gap_in_HSE06_eV": 2.23, "stable_charges": [0], "transition_levels": [], "formation_energy_with_fermi_level_at_valence_band_top_eV": {"0": 4.35}, "formation_energy_with_fermi_level_in_mid_gap_eV": 4.35, "growth_for_these_energies": {"favours_the_defect": "most", "chemical_potentials_from_elements_at_0_K_eV": {"Pb": 0.0, "Si": -0.59}, "in_equilibrium_with": ["elemental C", "elemental Pb"]}}, "bader_charges": {"method": "Bader's partition of r²SCAN's density in our DFT code, on VASP's structures and spins, in units of e. They are usually much smaller than formal charges.", "by_the_cell's_charge": {"0": {"guest": 1.17, "atom_that_it_replaces": 2.89, "nearest_neighbours": [{"element": "C", "count": 4, "mean_charge": -2.5, "in_the_perfect_crystal": -2.89}]}}}, "second_code": {"method": "Our DFT code repeated the stable states in r²SCAN as single points on VASP's structures and spins, with its own PAW files and its own energies of the elements. It then searched each for a lower electronic state, with the spin free and the atoms held. The structures, the band edges, any change in a larger supercell and any hydrogen-like estimate are taken from the first calculation, so those aren't checked.", "formation_energy_from_the_elements_in_mid_gap": {"VASP_eV": 4.95, "dft_eV": 4.94, "difference_as_percent": -0.2}, "search_by_charge": {"0": "It found no state more than 0.05 eV lower."}}}, "HSE06": {"method": {"name": "HSE06 supercell at one k-point, with the atoms relaxed from where r²SCAN left them after a search in PBEsol, and corrected for its size, with r²SCAN's changes of energy in a larger supercell of 144 atoms", "program": "Our DFT code, after the semilocal runs in VASP 6.6.1, with our own scripts for the search, the relaxations and the size correction", "known_error": "As it's run here, against 18 measured levels of s and p elements on a site (13 in Si or Ge), this method was 0.08 eV off on average, or 9% of the gap (36% at worst), and mostly too high, where guessing mid-gap is 32% off. That passed our mark. The tests of the method as it's run here weren't blind: the calculation, and our rules for which values count, were refined after results on those cases had been seen, though nothing was fitted to them."}, "values": {"host_band_gap_eV": 2.23, "stable_charges": [0], "transition_levels": []}}, "DD-RSH-CAM": {"method": {"name": "DD-RSH-CAM supercell at one k-point, with the atoms relaxed from where r²SCAN left them after a search in PBEsol, and corrected for its size, with r²SCAN's changes of energy in a larger supercell of 144 atoms", "program": "Our DFT code, after the semilocal runs in VASP 6.6.1, with our own scripts for the search, the relaxations and the size correction", "known_error": "As it's run here, against 16 measured levels of s and p elements on a site (13 in Si or Ge), this method was 0.10 eV off on average, or 10% of the gap (42% at worst), and mostly too high, where guessing mid-gap is 31% off. That passed our mark. It gave no value for 2 more. The tests of the method as it's run here weren't blind: the calculation, and our rules for which values count, were refined after results on those cases had been seen, though nothing was fitted to them."}, "values": {"host_band_gap_eV": 2.44, "stable_charges": [0], "transition_levels": []}}}, "agreement": "The functionals r²SCAN, HSE06 and DD-RSH-CAM agree that this defect stays neutral, with no donor or acceptor level. These results aren't independent: the hybrids start from r²SCAN's structures and spins, or from each other's, and try no other charge, and r²SCAN takes HSE06's band edges.", "formation_energy_from_the_elements_in_mid_gap": {"about": "The guest comes from its element at 0 K, and any atom that it replaces returns to its own, so no compound limits their chemical potentials. The Fermi level is in the middle of HSE06's gap, and each method has its own lowest charge there. The elements have r²SCAN's structures and magnetic orders in each method, but for weak moments and moves worth under 0.05 eV, and any change that r²SCAN found in a larger supercell is added in each. Unless it's noted otherwise, the r²SCAN and rev-vdW-DF2 values are VASP's, shifted by our DFT code's difference from it on single points in r²SCAN. The HSE06 value comes from the same code and supercells as its levels, with no dispersion forces. The rev-vdW-DF2 value comes from single points in VASP on r²SCAN's structures and spins, at each charge within 0.5 eV of the lowest in r²SCAN. HSE06's and rev-vdW-DF2's formation energies haven't been checked against measurements.", "r²SCAN": {"program": "VASP, shifted towards our DFT code", "charge": 0, "energy_eV": 4.94}, "HSE06": {"program": "our DFT code", "charge": 0, "energy_eV": 4.92, "by_charge_with_fermi_level_at_valence_band_top_eV": {"0": 4.92}}, "rev-vdW-DF2": {"program": "VASP, shifted towards our DFT code", "charge": 0, "energy_eV": 5.02}, "agreement": {"on_the_sign": "they agree", "spread_eV": 0.1, "spread_as_percent_of_the_mean_size": 2}}, "explaining_quantities": {"about": "These are for the first supercell, and the charges that came out stable, except those whose energy is only an estimate. Each functional relaxes from the last one's structure, and stops once it's predicted to gain under 8 meV more (16 in r²SCAN, after its first step), so distances may be a few hundredths of an Å off its own minimum, or still the last one's. One k-point can split bonds that should be equal, by as much as 6% for a soft centre in a narrow gap, and so a splitting of that size doesn't show a real distortion. A guest's move off its site may be false too. Orbitals are Kohn–Sham ones at the supercell's one k-point, which misses the band edges, and count from that functional's own valence-band top with no correction for the cell's charge, so they aren't transition levels. The nearest atoms needn't all be bonded.", "host_band_edges_on_r²SCAN's_structure_with_the_mean_potentials_aligned": {"r²SCAN": {"valence_band_top_eV": 0.0, "conduction_band_bottom_eV": 1.72}, "HSE06": {"valence_band_top_eV": -0.49, "conduction_band_bottom_eV": 1.74}}, "host_static_permittivity_in_r²SCAN_principal_values": [9.9, 9.9, 9.9], "r²SCAN": {"moments_and_shares": "within VASP's atomic spheres", "nearest_atoms_of_the_replaced_atom_Å": {"C": [1.89, 1.89, 1.89, 1.89]}, "by_charge": {"0": {"nearest_atoms_Å": {"C": [2.14, 2.14, 2.14, 2.14]}, "guest_off_its_site_Å": 0.0, "largest_move_of_a_host_atom_Å": 0.25, "the_cell's_moment_μB": 0, "highest_filled_orbital": {"eV": -0.05, "percent_on_the_guest": 4}, "lowest_empty_orbital": {"eV": 2.48, "percent_on_the_guest": 3}}}}, "HSE06": {"moments_and_shares": "Hirshfeld's and Voronoi's, in our DFT code", "nearest_atoms_of_the_replaced_atom_Å": {"C": [1.89, 1.89, 1.89, 1.89]}, "by_charge": {"0": {"nearest_atoms_Å": {"C": [2.15, 2.15, 2.15, 2.15]}, "guest_off_its_site_Å": 0.0, "largest_move_of_a_host_atom_Å": 0.26, "the_cell's_moment_μB": 0, "highest_filled_orbital": {"eV": -0.06, "percent_on_the_guest": 2}, "lowest_empty_orbital": {"eV": 3.01, "percent_on_the_guest": 1}}}}, "DD-RSH-CAM": {"moments_and_shares": "Hirshfeld's and Voronoi's, in our DFT code", "nearest_atoms_of_the_replaced_atom_Å": {"C": [1.89, 1.89, 1.89, 1.89]}, "by_charge": {"0": {"nearest_atoms_Å": {"C": [2.15, 2.15, 2.15, 2.16]}, "guest_off_its_site_Å": 0.0, "largest_move_of_a_host_atom_Å": 0.27, "the_cell's_moment_μB": 0, "highest_filled_orbital": {"eV": -0.06, "percent_on_the_guest": 2}, "lowest_empty_orbital": {"eV": 3.24, "percent_on_the_guest": 1}}}}}, "structure": {"host": {"relaxed_in": "r²SCAN", "relaxed_by": "our DFT code", "cell": {"a": 4.357}, "sites": [["Si", "4a", 0, 0, 0], ["C", "4c", 0.25, 0.25, 0.25]], "starting_structure": "a measured one from the Crystallography Open Database"}, "defect_in_r²SCAN": {"supercell_vectors_Å": [[0.0, -4.357, 8.713], [8.713, 0.0, 4.357], [-4.357, 8.713, 0.0]], "the_16_nearest_atoms_from_the_guest_by_charge_Å": {"0": [["C", 1.24, 1.23, 1.23], ["C", -1.24, -1.23, 1.24], ["C", 1.23, -1.24, -1.23], ["C", -1.24, 1.24, -1.24], ["Si", 0.01, -2.22, -2.21], ["Si", -2.21, -0.01, 2.22], ["Si", 0.02, 2.22, 2.21], ["Si", -2.22, -2.21, 0.02], ["Si", 2.21, -0.02, -2.22], ["Si", 2.22, 2.21, 0.01], ["Si", -0.01, -2.22, 2.22], ["Si", 2.22, -2.22, -0.01], ["Si", 2.22, 0.01, 2.22], ["Si", -2.21, 2.22, -0.01], ["Si", -0.01, 2.22, -2.22], ["Si", -2.22, 0.01, -2.22]]}}}, "notes": {"on all the methods": ["Charges from +2 to −2 were calculated, in a supercell of 72 atoms whose images lie 9.7 Å apart. There, at one mean-value k-point, away from Γ, VASP relaxed 22 defect structures with PBEsol, and then, with r²SCAN, the best at each charge that the defect held. A relaxation stops, often at its first step in the second functional, once it is predicted to gain under 4 meV more in the first or 8 meV in the second (16 after its first step), and that gain is counted. One that runs out of steps may have up to 50 meV left. The size correction (after Kumagai and Oba) uses a static permittivity of 9.9. Of the structures in PBEsol, 4 began from random distortions, at a charge of 0. Where PBEsol left other forms near the best there, the lowest few were relaxed in r²SCAN too. Last, two in PBEsol began from the best structure of a nearby charge. That stage found no clearly lower state that is counted.", "Spin–orbit coupling is left out, and could move a level in the 6p shell of Pb by half an eV or more, though hardly one in its 6s shell.", "An electron that might trap itself beside it wasn't sought.", "Only the nearest neighbours are listed, so longer bonds may be left out.", "Every value leaves out spin–orbit coupling, which in r²SCAN hardly changes the host's gap.", "The host was relaxed with its symmetry kept. On a coarser k-mesh that both codes took, VASP's gap with the supercell's PAW files differs from our DFT code's in HSE06 by +0.004 eV (+0.2%), and in DD-RSH-CAM by +0.025 eV (+1.0%).", "DD-RSH-CAM's share of exact exchange comes from the electronic permittivity in r²SCAN, and wasn't made self-consistent. Fitted to the screening in the random-phase approximation on r²SCAN's bands, its inverse range is 1.45 Å⁻¹.", "The search can still miss a lower structure. In 91 settled defects of a random sample, twelve further random starting structures at each charge that they held lowered the least energy at some Fermi level by over 0.1 eV in 11, in r²SCAN's first supercell. The median of those falls was 0.4 eV (17% of the gap), and the largest 1.9 eV. Counting unstable charges too, 27 of 424 states fell by over 0.1 eV. This record's values include no such further random structures.", "To scale any error here, 0.1 eV is 4.5% of this crystal's gap in HSE06. The tests and other runs of ours that the methods' notes cite mostly used earlier builds of the programs."], "on r²SCAN": ["Aligned by the mean electrostatic potential, HSE06's valence-band top lies 0.49 eV below r²SCAN's, and its conduction-band bottom 0.01 eV above r²SCAN's, whose gap is 1.72 eV with the supercell's settings. Unless it is said below, a deep level stays put while those edges move, so its depth changes by that edge's shift.", "With r²SCAN, VASP also relaxed the states that are stable or nearly so in a larger supercell, of 144 atoms whose images lie 12.7 Å apart, and corrected them likewise. That changed their energies by −0.02 eV at 0. The results include those changes, while the structures are the first cell's. Any other charge takes the change of the nearest one that was repeated. Counting from the valence-band top, the first cell alone gave no level in the gap.", "The defect is neutral at every Fermi level, with no level in the gap.", "At a charge of 0, it has 4 C at 2.14 Å, where Si had 4 C at 1.89 Å.", "With the Fermi level at the valence-band top, the formation energy is 8.62 eV at a charge of +2 and 10.26 eV at +1. By these runs those charges are never stable, and in a larger cell the defect may not keep them.", "The supercell's shape and volume were held, and the strain around this Pb reaches its images, so the formation energies may be too high or too low.", "The chemical potentials rest on energies at 0 K in r²SCAN, by our DFT code, of the elements, the host and any competing phases, each relaxed within its symmetry and searched for lower magnetic states in small cells. Those phases were picked from lists of known and predicted crystals by earlier calculations and learned potentials' estimates, so one may have been missed. Unmeasured cells that seem to be only the host with a little of the guest weren't counted."], "on HSE06": ["Our DFT code then relaxed the perfect cell and three of the defect's structures in HSE06, on the same lattice. The perfect cell's atoms hardly moved. The valence-band top is the perfect cell's highest level, moved by HSE06's step from its k-point to the true top, and the gap of 2.2 eV is HSE06's by our DFT code.", "At each structure's end our DFT code searched for a lower electronic state, with the net spin free. The atoms were held in that search, so it can miss a state that is lower only once they have moved. For the states that count it found none more than 0.03 eV lower.", "With r²SCAN, VASP also relaxed the states that are stable or nearly so in a larger supercell, of 144 atoms whose images lie 12.7 Å apart, and corrected them likewise. That changed their energies by −0.02 eV at 0. HSE06 wasn't run in that cell, and its energies at those charges are given the same changes. Any other charge takes the change of the nearest one that was repeated.", "The defect is neutral at every Fermi level, with no level found in the gap. No positive state was found to be stable in the gap. No negative state was found to be stable in the gap.", "Counting from the valence-band top, the study from r²SCAN's energies, in the same gap, has no level in the gap.", "At a charge of 0, it has 4 C at 2.15 Å, where Si had 4 C at 1.89 Å.", "The defect's own relaxation in HSE06 gained 0.01 eV at +2, 0.01 eV at +1 and 0.00 eV at 0."], "on DD-RSH-CAM": ["Our DFT code then relaxed the perfect cell and three of the defect's structures in DD-RSH-CAM, on the same lattice. The perfect cell's atoms hardly moved. The valence-band top is the perfect cell's highest level, moved by DD-RSH-CAM's step from its k-point to the true top, and the gap of 2.4 eV is DD-RSH-CAM's by our DFT code. DD-RSH-CAM's share of exact exchange falls from 100% at short range to 15% at long range, which is the inverse of the crystal's electronic permittivity, and is half way between at 0.3 Å.", "At each structure's end our DFT code searched for a lower electronic state, with the net spin free. The atoms were held in that search, so it can miss a state that is lower only once they have moved. For the states that count it found none more than 0.03 eV lower.", "With r²SCAN, VASP also relaxed the states that are stable or nearly so in a larger supercell, of 144 atoms whose images lie 12.7 Å apart, and corrected them likewise. That changed their energies by −0.02 eV at 0. DD-RSH-CAM wasn't run in that cell, and its energies at those charges are given the same changes. Any other charge takes the change of the nearest one that was repeated.", "The defect is neutral at every Fermi level, with no level found in the gap. No positive state was found to be stable in the gap. No negative state was found to be stable in the gap.", "Counting from the valence-band top, the study from r²SCAN's energies, in HSE06's gap of 2.2 eV, has no level in the gap.", "At a charge of 0, it has 4 C at 2.16 Å, where Si had 4 C at 1.89 Å.", "The defect's own relaxation in DD-RSH-CAM gained 0.00 eV at +2, 0.01 eV at +1 and 0.00 eV at 0."]}, "run_times": ["HSE06 single point, with a search for lower states, in our DFT code (72 atoms): 85 s on 8 vCPUs (AMD EPYC).", "HSE06 relaxation, with a search for lower states, in our DFT code (72 atoms): 34 s on 8 vCPUs (AMD EPYC).", "HSE06 band edges of the host in our DFT code (2 atoms): 5 s on 16 vCPUs (AMD EPYC).", "HSE06 relaxation, with a search for lower states, in our DFT code, 3 runs (72 atoms): 13 to 23 s each on one H200.", "DD-RSH-CAM single point, with a search for lower states, in our DFT code (72 atoms): 107 s on 8 vCPUs (AMD EPYC).", "DD-RSH-CAM relaxation, with a search for lower states, in our DFT code (72 atoms): 48 s on 8 vCPUs (AMD EPYC).", "DD-RSH-CAM band edges of the host in our DFT code (2 atoms): 7 s on 16 vCPUs (AMD EPYC).", "DD-RSH-CAM relaxation, with a search for lower states, in our DFT code, 3 runs (72 atoms): 16 to 26 s each on one H200.", "HSE06 single point of a reference in our DFT code, 2 runs (1 to 2 atoms): 7 to 17 s each on 8 vCPUs (AMD EPYC, Intel Xeon).", "r²SCAN single point, with a search for lower states, in our DFT code, 2 runs (72 atoms): 28 to 36 s each on 8 vCPUs (AMD EPYC, Intel Xeon).", "r²SCAN single point of a reference in our DFT code, 2 runs (1 to 2 atoms): 2 to 4 s each on 8 vCPUs (AMD EPYC, Intel Xeon)."]}